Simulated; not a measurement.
{"formula": "BaGaF5", "space_group": "P2_12_12_1", "property": "Pockels effect", "method": {"name": "r²SCAN perturbation theory for χ⁽²⁾, the Raman tensors, the Born charges and the vibrations at Γ, in a clamped cell at 0 K and at low optical frequency", "program": "The DFT code, with our own scripts for combining those by Veithen, Gonze and Ghosez's formula", "known_error": "In our tests on ten bulk crystals with gaps over 1.5 eV in r²SCAN, a main entry was typically 16% from the measured one and 0.6 to 1.3 times it, but three or four times off against films of AlN and GaN, and other entries were rougher."}, "notes": ["r is in Voigt's notation, with x, y and z along a, b and c. Symmetry gives the entries that aren't listed, and all change sign in the inverted crystal.", "Each largest value is over all polarisations of the light and directions of the field. The field's sense, which isn't given, is the one that makes r positive, and its parts' signs follow that.", "A field E changes the refractive index n by −n³rE/2.", "The remaining notes are on the crystal's structure and ground state.", "The gap of a halide in r²SCAN is typically 25 to 35% too narrow, by our tests."], "caution": "The crystal's structure or ground state is in some doubt; see the notes after the results.", "values": {"largest_r_pm_per_V": 0.64, "largest_n3r_pm_per_V": 2.28, "largest_n3r_over_the_permittivity_along_the_field_pm_per_V": 0.25, "of_the_largest_r": {"light_polarised": "at θ = 45° from z and φ = 0° from x", "field": "along b", "electrons_part_pm_per_V": 0.08, "ions_part_pm_per_V": 0.57, "clamped_permittivity_along_the_field": 9.12, "vibrations_that_give_most": [{"frequency_cm-1": 101, "part_pm_per_V": 0.37, "kinetic_energy": "43% on Ba, 42% on F and 15% on Ga"}, {"frequency_cm-1": 118, "part_pm_per_V": -0.18, "kinetic_energy": "65% on F, 21% on Ba and 14% on Ga"}, {"frequency_cm-1": 139, "part_pm_per_V": 0.13, "kinetic_energy": "90% on F"}]}, "r_pm_per_V": {"r52": -0.64, "r41": -0.39, "r63": -0.19}, "electrons_parts_pm_per_V": {"r52": -0.08, "r41": -0.07, "r63": -0.08}, "ions_parts_pm_per_V": {"r52": -0.57, "r41": -0.32, "r63": -0.11}, "refractive_indices_for_light_polarised": {"along a": 1.517, "along b": 1.528, "along c": 1.537}}, "structure": {"cell": {"a": 4.93, "b": 5.679, "c": 13.933}, "sites": [["Ba", "4a", 0.2243, 0.1561, 0.1586], ["Ga", "4a", 0.1802, 0.1428, 0.4152], ["F", "4a", 0.0158, 0.8619, 0.002], ["F", "4a", 0.0356, 0.8945, 0.4846], ["F", "4a", 0.1189, 0.648, 0.1701], ["F", "4a", 0.1612, 0.0731, 0.8295], ["F", "4a", 0.1905, 0.6018, 0.8447]], "relaxed_in": "r²SCAN", "starting_structure": "a measured one from the Crystallography Open Database"}, "ground_state": {"method": "r²SCAN", "program": "dft", "energy_above_hull_meV_per_atom": 0, "magnetic_order": "none"}, "notes_on_the_results": {"notes": ["The electrons' response keeps r²SCAN's own gap, which is about 7.1 eV on its k-mesh, though a mesh can miss the band edges. The cell is clamped, as above its acoustic resonances, so the part that a piezoelectric strain adds is left out.", "The product n³r is largest for about the same light and field as r.", "The ratio of n³r to the clamped permittivity along the field is largest for about the same light and field as r.", "The remaining notes are on the crystal's structure and ground state.", "Learned potentials relaxed some other structures of this formula and put them higher, and DFT didn't calculate them, so one may still be lower."]}, "run_times": {"this_property": ["r²SCAN DFPT Raman tensors and χ⁽²⁾ with their ground state (28 atoms, 8 k-points, 32-point k-mesh for the density and further k-points of its own for the field's response): 76 s on 16 vCPUs (AMD EPYC).", "r²SCAN DFPT Γ-point phonons, permittivity and Born charges with their ground state (28 atoms, 24 k-points, further k-points of its own for the field's response): 1.9 min on 16 vCPUs (AMD EPYC).", "Together these used 51 vCPU-minutes."]}}